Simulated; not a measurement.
{"formula": "SnP2S6", "space_group": "R3", "property": "an insulator's quasiparticle gap, as photoemission measures it", "method": {"name": "G₀W₀, starting from the crystal as relaxed in r²SCAN+rVV10", "program": "dft", "settings": {"start": "HSE06"}, "as_run": ["G₀W₀ from HSE06, by the DFT code, on the structure that r²SCAN+rVV10 relaxed in the DFT code, with the screening's full dependence on frequency and without spin–orbit coupling or phonons."], "by_quantity": ["band gap, least direct gap: G₀W₀ from HSE06"], "in_general": "One step of many-body perturbation theory corrects a starting functional's band edges for screened exchange and correlation. Excitons, phonons and spin–orbit coupling, which usually lower absorption edges, are left out. Started from r²SCAN it averaged 0.1 eV above 24 simple solids' measured gaps, and started from HSE06 0.3, scattering by 0.2. From r²SCAN, shallow filled d levels left gaps too narrow, by 1.4 eV in CuCl and 0.5 in ZnO, probably partly because our basis is incomplete. The DFT code calculates the quasiparticle levels. Our own scripts extrapolate them in plane waves and k-points, interpolate the corrections onto the crystal's denser bands, and for heavy atoms may estimate spin–orbit coupling from its effect in r²SCAN."}, "notes": ["G₀W₀ from HSE06, by the DFT code, on the structure that r²SCAN+rVV10 relaxed in the DFT code, with the screening's full dependence on frequency and without spin–orbit coupling or phonons."], "caution": "Some of these results are doubtful; see the notes after them.", "values": {"band_gap_by_G₀W₀_from_HSE06_in_eV": 2.68, "least_direct_gap_by_G₀W₀_from_HSE06_in_eV": 2.94, "excess_of_the_least_direct_gap_over_the_band_gap_by_G₀W₀_from_HSE06_in_eV": 0.26}, "structure": {"cell": {"a": 6.017, "c": 19.484}, "sites": [["Sn", "3a", 0, 0, 0], ["P", "3a", 0, 0, 0.2757], ["P", "3a", 0, 0, 0.3896], ["S", "9b", 0.0122, 0.3393, 0.0845], ["S", "9b", 0.0132, 0.676, 0.9148]], "relaxed_in": "r²SCAN+rVV10", "starting_structure": "a calculated one from the Materials Project"}, "notes_on_the_results": {"notes": ["Band gap by G₀W₀: 2.68 eV, indirect, from a point near k = (0.68, −0.34, 0.05) to Γ. The least direct gap is 2.94 eV, at a point near k = (0.66, −0.35, 0.01). Here k is in the reciprocal axes of the conventional cell.", "In HSE06, G₀W₀'s two edge states lie 2.16 eV apart. With bare exact exchange in place of HSE06's exchange and correlation they would lie 7.9 eV apart, so screening takes back 5.3 eV. The quasiparticles' weights Z are 0.77 at the top and 0.80 at the bottom.", "Convergence: 32 k-points, with the screening and the empty bands cut off at 100 eV, give an unconverged 2.67 eV. Extrapolating the mesh, from 16 and 32 points, changes that by 0.00 eV. Extrapolating the basis, by runs with harder PAW files and cutoffs of up to 260 eV on a coarser mesh, from r²SCAN, and by a remainder that is fitted to higher cutoffs in small cells, changes it by +0.01 eV. An edge lies between the mesh's points, where the correction is interpolated. The numerical error is about ±0.06 eV, mostly from the basis.", "Spin–orbit coupling changes r²SCAN's gap by under 0.02 eV."], "on_the_method": {"caveats": ["An edge lies between the mesh's points, where the correction is interpolated. The numerical error is about ±0.06 eV, mostly from the basis."], "uncertainty_of_the_calculation": {"band gap": "0.06 eV"}}}, "run_times": {"this_calculation": ["G₀W₀@HSE06 quasiparticle energies with their ground state, 2 runs (9 atoms, 492 bands, 100 eV screening cutoff): 26 s (16 k-points) and 54 s (32 k-points) on 4 vCPUs (AMD EPYC).", "G₀W₀@r²SCAN quasiparticle energies with their ground state, 3 runs (9 atoms, 4 k-points): from 14 s (492 bands, 100 eV screening cutoff) to 35 s (1,014 bands, 165 eV screening cutoff) on 4 vCPUs (Intel Xeon), summing to 70 s.", "G₀W₀@r²SCAN quasiparticle energies with their ground state (9 atoms, 4 k-points, 1,972 bands, 260 eV screening cutoff): 14 s on 16 vCPUs (Intel Xeon).", "r²SCAN+rVV10 single point with band energies (9 atoms, 4×4×4 k-mesh, bands at 4 k-points): 4 s on 4 vCPUs (Intel Xeon 6975P-C).", "r²SCAN single point, 2 runs (9 atoms): 7 s (4×4×4 k-mesh) and 12 s (200 k-points) on 4 vCPUs (AMD EPYC).", "r²SCAN single point with band energies, 4 runs (9 atoms, 4×4×4 k-mesh): from 7 s (bands at 3 k-points) to 16 s (bands at 64 k-points) on 4 vCPUs, summing to 49 s.", "r²SCAN+SOC single point with band energies (9 atoms, 4×4×4 k-mesh, with a search for the band edges over many further k-points): 12 s on 16 vCPUs (AMD EPYC).", "Together these used 22 vCPU-minutes."]}}